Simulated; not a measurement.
{"material": "amorphous SiO₂/largely crystalline HfO₂ with an oxide layer of 50% Ga and 50% Ta", "family": "dipole layers between amorphous silica and largely crystalline hafnia", "design": {"dopant": "Ta", "codopant": "Ga", "share": 50}, "added_cations_1e14_per_cm2": {"Ga": 3.63, "Ta": 3.63}, "method": "Learned potentials made this structure. NEP89 quenched the two films, and PET-MAD relaxed them, and then, with every mass set to 25 u, melted the middle of the stack at 5000 K, held it at 3200 K for 4.5 ps, cooled it to 1400 K in 9 ps and then to 100 K, and relaxed it. r²SCAN at 500 eV (PAW, Γ point, dipole correction) then relaxed it for up to 12 steps, towards 0.12 eV/Å. Atoms tagged 0 stayed where the potentials put them, and those tagged 2 moved as one body. The undoped stacks' and crystalline oxides' values were calculated beforehand in the DFT code, with the same PAW files. A threshold shift is the vacuum step of a blank, which is the same stack with a layer of HfO₂, less this stack's.", "check_against_measurements": "This method missed its check: for six elements, differences between mean shifts were 0.32 V off, where 0.25 was allowed and predicting no change gives 0.44. That supports a large change's direction, and not its size. The other quantities are unchecked. No measured shift was compared for Ga.", "limits": "There is no silicon channel, gate metal or fixed charge, and the layer was put at the interface by hand. The potentials have no explicit long-range electrostatics. PET-MAD's energies favour large dipoles more than r²SCAN's do, so it probably exaggerates differences between layers. The slab's free faces can set its gap. The melt's height is fixed by an assumed volume for each oxide, which the added thickness mostly repeats.", "note": "This is one small glass. Its step scatters from glass to glass by 0.6 to 1.2 V, depending on the layer, so only the mean of many is a prediction. A state's shares are as the DFT code divides it among the atoms, and another division would give other shares.", "zero_of_the_shifts": "The blank only adds HfO₂ to HfO₂, which should shift nothing, yet its vacuum step lies 0.26 ± 0.05 V from that of the stack with no layer, for an unknown cause. So the zero of these shifts is unsure by about that much, and those from the blank were mostly more negative than the measured ones.", "threshold_shift_of_all_cells_V": {"mean": 0.022, "standard_error": 0.058, "cells": 127, "mean_from_the_stack_with_no_layer": 0.29}, "r2SCAN": {"vacuum_step_hafnia_less_silica_eV": -0.383, "slab_gap_eV": 3.463, "highest_filled_state_shares": {"O": 0.95, "Si": 0.01, "Hf": 0.04, "Ga": 0.0, "Ta": 0.01}, "lowest_empty_state_shares": {"O": 0.54, "Si": 0.07, "Hf": 0.01, "Ga": 0.33, "Ta": 0.04}, "threshold_shift_V": -0.615, "largest_force_left_eV_per_angstrom": 0.118, "dopants": {"Ga": {"effective_coordination_number": 3.72, "oxygen_bond_angstrom": 1.844, "share_of_its_oxygens_on_Si": 0.43, "share_of_its_oxygens_on_Hf": 0.43}, "Ta": {"effective_coordination_number": 4.65, "oxygen_bond_angstrom": 1.914, "share_of_its_oxygens_on_Si": 0.16, "share_of_its_oxygens_on_Hf": 0.74}}, "Si_O_Si_bridges": 42, "oxygens_on_one_Si": 12, "O_O_bonds": 0}, "structure_from_the_learned_potentials": {"cell_angstrom": [10.5, 10.5, 29.0], "elements": "O O Si Si Si Si O Si O O O Si O O O O O O O O Si Si Si Si O O O O O O O Si O O O O O O Si O Si O O O Si Si Si Si O O Si Si Si O O O Si O O O O O O Si Si Si O O O O O O Hf O O O Hf O Hf O O Hf Hf O Hf O O O O Hf O Hf Hf O O O O O O O O O O O O O O O O Hf O O Hf Hf O Hf O O O O Hf Hf Hf O Hf Hf Hf Hf O O O O O O Hf O O O O Hf Hf O O Hf O O Ga O O Ta O Ta Ga O O Ga O O Ta Ga O O Ta O O O O O", "tags": "010000111110011101010010010000100010011011011011111011111011000100110000112111222221222122211122112221212111111212222112121212211211222112112121111111111111111111111111", "positions_angstrom": [[1.488, 1.186, 6.814], [3.745, 1.341, 10.007], [5.208, 3.607, 6.158], [2.001, 6.512, 8.379], [0.108, 1.765, 7.509], [2.524, 10.424, 6.588], [10.468, 4.006, 11.377], [7.123, 1.214, 11.821], [3.348, 2.85, 12.02], [3.334, 0.243, 12.621], [5.535, 1.429, 12.044], [10.142, 4.735, 7.809], [2.964, 9.984, 8.107], [9.558, 9.795, 10.169], [4.776, 9.569, 10.058], [10.495, 6.545, 14.217], [0.076, 7.246, 5.015], [7.337, 2.307, 15.447], [6.92, 10.474, 6.027], [5.744, 9.217, 12.65], [5.449, 0.636, 6.361], [6.545, 5.991, 6.3], [3.985, 4.249, 12.547], [3.738, 6.014, 6.023], [5.057, 3.62, 7.775], [6.604, 3.852, 9.846], [7.717, 6.801, 5.544], [5.443, 2.107, 5.682], [2.614, 6.814, 5.191], [1.752, 9.341, 5.657], [2.467, 7.006, 9.844], [5.653, 4.68, 8.838], [9.348, 0.839, 7.0], [1.266, 7.563, 7.383], [7.137, 8.525, 10.544], [9.539, 5.99, 6.988], [3.376, 6.123, 7.608], [4.786, 7.314, 11.236], [9.561, 5.228, 10.863], [9.103, 8.836, 6.13], [5.618, 8.673, 11.116], [0.173, 1.561, 9.121], [10.342, 3.314, 7.028], [0.223, 1.037, 11.784], [6.957, 4.095, 11.403], [9.23, 7.217, 5.944], [3.985, 1.451, 11.605], [0.164, 6.608, 15.85], [4.477, 5.257, 9.739], [9.309, 4.879, 9.254], [0.244, 0.393, 10.248], [4.172, 0.146, 8.986], [3.688, 6.306, 10.655], [8.054, 5.251, 11.538], [10.178, 6.63, 11.493], [1.107, 8.473, 12.898], [10.3, 7.489, 12.906], [7.96, 9.428, 8.224], [1.62, 10.075, 10.365], [7.347, 0.612, 10.33], [6.523, 4.466, 5.732], [3.907, 4.44, 5.595], [3.986, 0.092, 5.841], [7.989, 9.698, 9.807], [1.427, 7.761, 5.766], [8.323, 10.082, 6.798], [5.597, 4.328, 12.236], [3.126, 5.448, 11.884], [5.176, 6.732, 5.833], [1.083, 5.178, 8.419], [6.45, 5.825, 7.951], [5.37, 0.556, 7.98], [7.528, 1.454, 19.814], [0.712, 5.777, 18.548], [7.536, 4.251, 22.163], [5.695, 4.744, 16.998], [6.779, 6.396, 16.246], [7.733, 5.184, 18.461], [7.537, 8.032, 23.542], [0.541, 6.785, 21.96], [4.036, 4.257, 22.172], [5.787, 5.367, 22.446], [4.035, 8.035, 23.548], [9.333, 5.705, 20.344], [5.787, 0.123, 22.454], [0.537, 4.256, 22.172], [9.286, 1.486, 23.935], [2.279, 4.165, 16.791], [2.286, 1.491, 23.942], [4.036, 2.787, 23.566], [5.787, 1.488, 23.932], [0.473, 7.179, 19.956], [7.587, 6.896, 19.687], [1.018, 3.227, 19.134], [2.287, 9.183, 23.979], [2.286, 3.935, 23.985], [2.51, 5.531, 20.366], [5.927, 10.492, 15.065], [9.283, 3.931, 23.984], [0.539, 9.51, 22.162], [4.029, 1.538, 21.979], [5.766, 5.641, 20.23], [2.285, 6.74, 23.926], [3.899, 3.404, 18.899], [7.535, 1.533, 21.977], [9.303, 8.164, 19.452], [6.83, 2.429, 18.051], [7.411, 7.659, 17.739], [7.308, 10.413, 18.149], [4.035, 4.311, 15.972], [10.059, 2.822, 14.124], [4.024, 6.786, 21.962], [9.065, 9.3, 17.619], [0.538, 8.033, 23.547], [5.789, 9.179, 23.974], [2.287, 0.129, 22.46], [7.537, 9.506, 22.156], [4.25, 8.5, 17.898], [4.746, 0.646, 18.055], [4.035, 9.51, 22.162], [8.927, 3.618, 15.477], [0.536, 2.786, 23.567], [4.165, 1.545, 19.817], [9.288, 6.736, 23.914], [0.311, 1.322, 19.699], [9.286, 5.367, 22.446], [2.286, 5.373, 22.451], [3.939, 7.166, 19.809], [5.736, 0.233, 20.345], [5.79, 3.933, 23.985], [7.853, 0.413, 12.969], [2.289, 0.795, 20.184], [5.785, 6.739, 23.913], [0.538, 1.538, 21.98], [7.536, 2.784, 23.563], [5.83, 8.108, 19.86], [9.174, 0.302, 20.406], [9.285, 9.176, 23.972], [9.095, 2.759, 19.798], [5.953, 4.126, 18.901], [9.288, 0.123, 22.455], [10.455, 0.104, 18.17], [7.535, 6.78, 21.958], [9.641, 4.312, 18.547], [5.908, 2.729, 20.332], [7.732, 5.188, 15.123], [4.59, 9.866, 13.943], [2.207, 8.13, 19.857], [8.61, 9.978, 15.688], [7.71, 9.392, 14.23], [6.822, 7.915, 14.933], [3.466, 7.666, 16.391], [10.034, 2.636, 12.401], [4.642, 2.403, 16.013], [3.732, 4.332, 14.094], [1.68, 9.956, 12.166], [1.786, 6.897, 16.113], [9.418, 2.917, 17.216], [2.297, 4.56, 18.642], [5.68, 9.589, 18.721], [3.481, 8.986, 15.061], [10.0, 7.866, 16.593], [6.118, 1.424, 16.497], [3.564, 6.082, 18.099], [4.668, 6.479, 15.637], [10.053, 5.214, 16.405], [8.979, 8.408, 13.191], [7.795, 2.725, 11.882]]}, "structure_after_r2SCAN": {"cell_angstrom": [10.5, 10.5, 29.0], "elements": "O O Si Si Si Si O Si O O O Si O O O O O O O O Si Si Si Si O O O O O O O Si O O O O O O Si O Si O O O Si Si Si Si O O Si Si Si O O O Si O O O O O O Si Si Si O O O O O O Hf O O O Hf O Hf O O Hf Hf O Hf O O O O Hf O Hf Hf O O O O O O O O O O O O O O O O Hf O O Hf Hf O Hf O O O O Hf Hf Hf O Hf Hf Hf Hf O O O O O O Hf O O O O Hf Hf O O Hf O O Ga O O Ta O Ta Ga O O Ga O O Ta Ga O O Ta O O O O O", "tags": "010000111110011101010010010000100010011011011011111011111011000100110000112111222221222122211122112221212111111212222112121212211211222112112121111111111111111111111111", "positions_angstrom": [[1.488, 1.186, 6.814], [3.729, 1.326, 10.0], [5.208, 3.607, 6.158], [2.001, 6.512, 8.379], [0.108, 1.765, 7.509], [2.524, 10.424, 6.588], [10.458, 3.984, 11.324], [7.105, 1.2, 11.807], [3.332, 2.847, 11.967], [3.304, 0.225, 12.603], [5.515, 1.404, 12.015], [10.142, 4.735, 7.809], [2.964, 9.984, 8.107], [9.562, 9.801, 10.153], [4.78, 9.549, 10.025], [10.434, 6.438, 14.076], [0.076, 7.246, 5.015], [7.331, 2.11, 15.36], [6.92, 10.474, 6.027], [5.681, 9.173, 12.608], [5.449, 0.636, 6.361], [6.545, 5.991, 6.3], [3.977, 4.222, 12.545], [3.738, 6.014, 6.023], [5.057, 3.62, 7.775], [6.605, 3.858, 9.846], [7.717, 6.801, 5.544], [5.443, 2.107, 5.682], [2.614, 6.814, 5.191], [1.752, 9.341, 5.657], [2.471, 6.985, 9.847], [5.653, 4.68, 8.838], [9.348, 0.839, 7.0], [1.266, 7.563, 7.383], [7.155, 8.538, 10.54], [9.539, 5.99, 6.988], [3.376, 6.123, 7.608], [4.852, 7.256, 11.13], [9.542, 5.205, 10.824], [9.103, 8.836, 6.13], [5.621, 8.648, 11.071], [0.193, 1.551, 9.115], [10.342, 3.314, 7.028], [0.282, 1.005, 11.757], [6.951, 4.078, 11.412], [9.23, 7.217, 5.944], [3.964, 1.433, 11.601], [0.116, 6.459, 15.71], [4.43, 5.187, 9.722], [9.282, 4.853, 9.222], [0.275, 0.364, 10.221], [4.172, 0.146, 8.986], [3.695, 6.272, 10.641], [8.052, 5.231, 11.529], [10.173, 6.617, 11.379], [1.072, 8.434, 12.84], [10.274, 7.444, 12.813], [7.96, 9.428, 8.224], [1.627, 10.014, 10.33], [7.349, 0.633, 10.299], [6.523, 4.466, 5.732], [3.907, 4.44, 5.595], [3.986, 0.092, 5.841], [7.994, 9.716, 9.804], [1.427, 7.761, 5.766], [8.323, 10.082, 6.798], [5.589, 4.306, 12.241], [3.159, 5.468, 11.917], [5.176, 6.732, 5.833], [1.083, 5.178, 8.419], [6.45, 5.825, 7.951], [5.37, 0.556, 7.98], [7.499, 1.224, 19.728], [0.656, 5.536, 18.432], [7.501, 4.032, 22.063], [5.644, 4.634, 16.965], [6.705, 6.236, 16.08], [7.703, 4.934, 18.461], [7.502, 7.813, 23.442], [0.506, 6.566, 21.861], [4.001, 4.038, 22.073], [5.752, 5.149, 22.346], [3.999, 7.816, 23.448], [9.32, 5.501, 20.261], [5.752, -0.095, 22.355], [0.501, 4.037, 22.072], [9.251, 1.267, 23.835], [2.212, 3.899, 16.718], [2.25, 1.272, 23.842], [4.001, 2.568, 23.466], [5.751, 1.269, 23.832], [0.461, 6.932, 19.858], [7.565, 6.685, 19.587], [0.984, 2.988, 19.063], [2.251, 8.964, 23.879], [2.251, 3.717, 23.885], [2.448, 5.334, 20.261], [5.885, 10.329, 15.015], [9.248, 3.712, 23.884], [0.504, 9.291, 22.062], [3.994, 1.319, 21.879], [5.696, 5.439, 20.138], [2.25, 6.522, 23.826], [3.86, 3.207, 18.832], [7.5, 1.314, 21.877], [9.289, 7.926, 19.325], [6.835, 2.242, 17.966], [7.39, 7.404, 17.61], [7.276, 10.196, 18.048], [3.985, 4.147, 15.958], [10.092, 2.725, 14.077], [3.989, 6.567, 21.862], [9.053, 9.107, 17.536], [0.503, 7.814, 23.447], [5.753, 8.96, 23.874], [2.251, -0.09, 22.36], [7.501, 9.287, 22.056], [4.206, 8.303, 17.82], [4.725, 0.471, 17.959], [3.999, 9.291, 22.062], [8.881, 3.462, 15.392], [0.501, 2.567, 23.467], [4.126, 1.338, 19.724], [9.252, 6.517, 23.814], [0.291, 1.089, 19.617], [9.251, 5.148, 22.346], [2.251, 5.154, 22.351], [3.914, 6.948, 19.708], [5.694, 0.009, 20.241], [5.754, 3.714, 23.885], [7.812, 0.337, 12.921], [2.263, 0.565, 20.094], [5.749, 6.52, 23.813], [0.503, 1.319, 21.88], [7.501, 2.565, 23.463], [5.814, 7.893, 19.738], [9.138, 0.065, 20.299], [9.25, 8.958, 23.872], [9.072, 2.522, 19.721], [5.926, 3.922, 18.837], [9.253, -0.096, 22.355], [10.447, -0.1, 18.069], [7.499, 6.561, 21.858], [9.588, 4.079, 18.498], [5.877, 2.505, 20.239], [7.608, 4.966, 14.988], [4.524, 9.745, 13.927], [2.181, 7.909, 19.76], [8.546, 9.812, 15.614], [7.654, 9.276, 14.14], [6.78, 7.754, 14.769], [3.397, 7.474, 16.311], [10.099, 2.611, 12.359], [4.649, 2.266, 15.949], [3.692, 4.216, 14.084], [1.66, 9.924, 12.14], [1.746, 6.657, 15.963], [9.4, 2.746, 17.11], [2.238, 4.328, 18.555], [5.636, 9.386, 18.612], [3.419, 8.824, 14.999], [10.01, 7.745, 16.456], [6.112, 1.257, 16.431], [3.47, 5.888, 17.966], [4.618, 6.333, 15.534], [9.943, 5.102, 16.269], [8.941, 8.344, 13.075], [7.773, 2.707, 11.889]]}, "run_times": ["melt and quench of 2 cells with the learned potential PET-MAD, 64 runs (168 atoms): 1,980 to 5,431 s each on 4 vCPUs (AMD EPYC, Intel Xeon).", "r²SCAN relaxation, 128 runs (168 atoms): 87 to 1,129 s each on 16 vCPUs (AMD EPYC, Intel Xeon).", "HSE06 single point, 4 runs (168 atoms): 411 to 964 s each on 16 vCPUs (AMD EPYC, Intel Xeon)."]}